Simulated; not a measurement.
{"subject": "Diffusion of one Ni adatom on bare TiN(100)", "series": ["Adatoms on bare TiN(100), in which the adatom changes", "Ni adatoms on bare faces of compounds and semiconductors, in which the substrate changes"], "substrate": "The cell has Ti₃₆N₃₆ and one adatom, in 8.96 × 8.96 Å at 90°, and is 21.9 Å high. The slab was cut from the bulk crystal, with 4 atomic layers. The lowest 2 are held at the bulk's places. Its lattice constants are r²SCAN+rVV10's. The clean slab was relaxed in each semilocal method, also from one random shake, which found nothing lower by over 0.02 eV.", "method": {"r²SCAN+rVV10": "Plane-wave PAW in the DFT code, with a cutoff of 510 eV (the middle of a smooth one), 4 × 4 k-points shifted off Γ, Gaussian smearing of 0.15 eV extrapolated to zero, and a dipole correction. Spin is collinear, with a free moment. Each site and saddle is converged to 0.03 eV/Å on DFT's own forces, and each saddle's DFT curvature along its path is negative or nearly zero, unless a doubt says otherwise. Forces had an SCF tolerance of 1e-6 eV an atom, which is looser than the default. Each energy had the default, and the program's search for lower electronic states.", "rev-vdW-DF2": "Converged in the same way in the same cell, with a cutoff of 510 eV. Its points began at r²SCAN+rVV10's, and it had no search of its own for other sites or paths.", "RPBE": "Converged in the same way in the same cell, with a cutoff of 510 eV. Its points began at r²SCAN+rVV10's, and it had no search of its own for other sites or paths.", "search": "The learned potential PET-OMat-S v1.0.0 and then PET-MAD-S v1.6.0, corrected to this case's 12 r²SCAN+rVV10 points, proposed the structures. From 6 unlike places it found 1 site and traced 2 paths between sites. Exchange with the surface's atoms isn't covered. Every energy here is DFT's, but which sites a saddle joins, and the stability of each point in other directions, rest on that corrected potential.", "left_out": "The energies have no zero-point or thermal part, and no spin–orbit coupling. The cell is neutral, and the surface has no defects but those named."}, "known_errors": ["Against 87 measured barriers on flat faces, mostly of metals, r²SCAN+rVV10's median error is 26% (0.08 eV), more often too high than too low, which misses our mark of 20%. Between cases that share an adatom or a substrate and differ by over 0.1 eV, it has the right order in 169 of 186 pairs, with a mean error of 47% of the mean difference. The measurements have errors too, and those of different laboratories sometimes differ severalfold. Only 9 of them aren't on metals (Ge(001), Si(001), TiO2(110), graphene), and there the median error is 31% (0.09 eV), or 26% in PBEsol.", "Against 26 measured adsorption energies of metal atoms, nearly all on metals, r²SCAN+rVV10's median error is 26% (0.53 eV; always guessing the measured median gives 15%), and it binds too strongly in 21. That misses our mark of 10%.", "A harder search from other starts, begun on another potential, was made for 19 random cases of this sort (4 slower ones, on the less symmetric faces above all, had not ended, and may do worse). It changed 1 of 18 barriers by over 0.03 eV (+0.12 eV), and 3 more had a value in only one of the searches. Rearranged structures are only met by chance, and it met one over 0.1 eV below the usual search's lowest in 4 of those cases. In one its lowest site was 0.1 eV (3%) lower.", "Thicker or wider slabs of this sort weren't tried with an adatom."], "meanings": "An adsorption energy is from the clean slab and the free atom, and is negative where the atom binds. A barrier for hopping is the highest saddle on the lowest route that was found from the adatom's lowest site to a copy of it, less that site's energy. A structure counts as rearranged, and not as a site, if an atom of the slab has left its place, or if the adatom lies over 2 Å below where it would touch the slab from above (by covalent radii).", "doubts": ["Some of these results are doubtful; see the notes after them."], "energies_eV": {"barrier for hopping, in the easiest direction": {"r²SCAN+rVV10": 0.468, "rev-vdW-DF2": 0.403, "RPBE": 0.416}, "adsorption energy": {"r²SCAN+rVV10": -2.648, "rev-vdW-DF2": -2.98, "RPBE": -2.184}}, "agreement_between_methods": ["The barrier for hopping spans 0.065 eV among these 3 methods, or 15% of their mean size.", "The adsorption energy spans 0.796 eV among these 3 methods, or 31% of their mean size.", "They agree on the sign of each energy that more than one of them gives."], "rates_per_second": {"about": "At 25, 100, 250 and 400 °C, for crossing one copy of that saddle from the site that its barrier counts from, by transition-state theory with no tunnelling or recrossing. Every method takes r²SCAN+rVV10's prefactors, which treat the adatom alone, on a held slab, as a quantum harmonic oscillator. The prefactors haven't been checked against measurements, and an error of 0.1 eV in a barrier changes a rate 49-fold at 25 °C and 5.6-fold at 400 °C.", "hopping, in the easiest direction": {"prefactor": "1.4e12, 1.3e12, 1.3e12, 1.3e12 (from vibrations of 1.6, 2.3 and 7.6 THz at the site, and 3.7 and 5.6 THz across the saddle)", "r²SCAN+rVV10": "1.7e4, 6.4e5, 4.2e7, 4.2e8", "rev-vdW-DF2": "2.1e5, 4.9e6, 1.8e8, 1.3e9", "RPBE": "1.3e5, 3.2e6, 1.3e8, 1.0e9", "fastest_over_slowest": "13, 7.5, 4.2, 3.1"}}, "routes_in_r²SCAN+rVV10": {"barrier for hopping, in the easiest direction": "Routes of this height span the whole plane. On the corrected potential one of them has 3 moves, of 0.6, 0.6 and 2.1 Å, and advances by (0.0, 3.0) Å."}, "sites_and_saddles_in_r²SCAN+rVV10": {"lowest site": {"nearest_neighbours_A": "1 N at 1.81, 1 Ti at 2.54, 1 Ti at 2.56, 1 Ti at 3.04", "height_over_the_clean_slab's_outermost_atom_A": 1.64, "most_displaced_atom_of_the_slab": "N, by 0.12 Å", "adatom's_Bader_charge_e": -0.27, "adatom's_Hirshfeld_moment_muB": 0.68, "cell's_moment_muB": 0.97, "change_in_the_work_function_eV": 0.72, "atoms_around_the_adatom_A": "Ni 0.00 0.00 0.00; N 0.47 0.01 -1.75; Ti -1.10 -1.52 -1.72; Ti -1.10 1.54 -1.72; Ti 1.95 -1.50 -1.78; Ti 1.95 1.53 -1.78; N -2.59 0.01 -1.69; N 0.43 -2.99 -1.66; N 0.43 3.01 -1.66; N 3.42 0.01 -1.65; Ti 0.42 0.01 -3.80; N -1.07 -1.48 -3.77; N -1.07 1.51 -3.77"}, "saddle of the hop": {"energy_over_the_lowest_site_eV": 0.468, "nearest_neighbours_A": "2 N at 2.15, 2 Ti at 2.31", "height_over_the_clean_slab's_outermost_atom_A": 1.55, "most_displaced_atom_of_the_slab": "Ti, by 0.11 Å", "adatom's_Bader_charge_e": -0.12, "adatom's_Hirshfeld_moment_muB": 0.62, "cell's_moment_muB": 1.02, "change_in_the_work_function_eV": 0.65, "adatom's_rough_share_of_the_motion_along_the_path": 0.9, "atoms_around_the_adatom_A": "Ni 0.00 0.00 0.00; N 1.52 0.00 -1.52; N -1.52 0.00 -1.52; Ti 0.00 -1.59 -1.67; Ti 0.00 1.59 -1.67; N 1.50 -3.00 -1.57; N -1.50 -3.00 -1.57; N 1.50 3.00 -1.57; N -1.50 3.00 -1.57; Ti 2.99 -1.49 -1.70; Ti -2.99 -1.49 -1.70; Ti 2.99 1.49 -1.70; Ti -2.99 1.49 -1.70; Ti 1.48 0.00 -3.69; Ti -1.48 0.00 -3.69; N 0.00 -1.50 -3.70; N 0.00 1.50 -3.70"}}, "clean_surface": {"work_function_eV": {"r²SCAN+rVV10": 2.79, "rev-vdW-DF2": 3.18, "RPBE": 2.71}, "top_layer's_d_band_centre_from_the_Fermi_level_eV": {"r²SCAN+rVV10": {"Ti": 0.83}}}, "free_atom": {"moment_muB": {"r²SCAN+rVV10": 2.0, "rev-vdW-DF2": 2.0, "RPBE": 2.0}}, "notes_on_the_results": {"doubts": ["For the clean slab, the program warned in r²SCAN+rVV10 that it couldn't rule out a lower magnetic state.", "For the free atom, the program warned in rev-vdW-DF2 that it couldn't confirm the electronic state as the lowest.", "For the lowest site and saddle of the hop, the program warned in RPBE that some electron density remains in the middle of the vacuum."]}, "run_times": ["r²SCAN+rVV10 relaxation of a clean slab (72 atoms): 568 s on 16 vCPUs (AMD EPYC).", "search for sites and paths on the learned potential PET-OMat-S v1.0.0 (73 atoms): 41 s on 8 vCPUs (AMD EPYC).", "r²SCAN+rVV10 single points that steer the search in the DFT code, 4 runs (73 atoms): 84 to 518 s each on 16 vCPUs (AMD EPYC 9R45, Intel Xeon, Intel Xeon Platinum 8488C).", "search for sites and paths on the learned potential PET-MAD-S v1.6.0, corrected to the DFT points so far, 3 runs (73 atoms): 89 to 177 s each on 8 vCPUs (AMD EPYC, Intel Xeon).", "r²SCAN+rVV10 points that settle a minimum, and its search for lower states, in the DFT code (73 atoms): 547 s on 16 vCPUs (Intel Xeon).", "r²SCAN+rVV10 points that settle a saddle, and its search for lower states, in the DFT code (73 atoms): 772 s on 16 vCPUs (AMD EPYC).", "r²SCAN+rVV10 single point of a clean slab, with the search for lower states, in the DFT code (72 atoms): 603 s on 16 vCPUs (AMD EPYC).", "r²SCAN+rVV10 states of a free atom in the DFT code (1 atoms): 150 s on 8 vCPUs (AMD EPYC).", "r²SCAN+rVV10 single points for the adatom's vibrations in the DFT code, 2 runs (73 atoms): 577 to 1,153 s each on 16 vCPUs (AMD EPYC, AMD EPYC 9755).", "rev-vdW-DF2 relaxation of a clean slab, 2 runs (72 atoms): 22 to 269 s each on 16 vCPUs (AMD EPYC).", "rev-vdW-DF2 single point of a clean slab, with the search for lower states, in the DFT code (72 atoms): 230 s on 16 vCPUs (AMD EPYC).", "rev-vdW-DF2 states of a free atom in the DFT code (1 atoms): 324 s on 8 vCPUs (AMD EPYC).", "rev-vdW-DF2 points that settle a minimum, and its search for lower states, in the DFT code (73 atoms): 703 s on 16 vCPUs (AMD EPYC).", "rev-vdW-DF2 points that settle a saddle, and its search for lower states, in the DFT code (73 atoms): 665 s on 16 vCPUs (AMD EPYC).", "RPBE relaxation of a clean slab, 2 runs (72 atoms): 26 to 219 s each on 16 vCPUs (AMD EPYC).", "RPBE single point of a clean slab, with the search for lower states, in the DFT code (72 atoms): 207 s on 16 vCPUs (AMD EPYC).", "RPBE states of a free atom in the DFT code (1 atoms): 23 s on 8 vCPUs (AMD EPYC).", "RPBE points that settle a minimum, and its search for lower states, in the DFT code (73 atoms): 441 s on 16 vCPUs (Intel Xeon).", "RPBE points that settle a saddle, and its search for lower states, in the DFT code (73 atoms): 1,005 s on 16 vCPUs (AMD EPYC)."]}